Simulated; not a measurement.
{"property": "adsorption energy", "adsorbate": "XeF2", "adsorbate_name": "xenon difluoride", "adsorbate_formula": "F2Xe", "surface": "a free monolayer of MoS₂", "series": ["Adsorption of fluorinating gases on a free monolayer of MoS₂, changing the gas", "Adsorption of XeF2 on layered materials, changing the material"], "definition": "The energy of the slab with one adsorbate, less those of the relaxed clean slab and the free adsorbate, so that a negative one means binding. It has no zero-point, thermal or spin–orbit term.", "method": "Plane-wave PAW DFT, with a dipole correction and Gaussian smearing of 0.01 eV, extrapolated to none. r²SCAN+rVV10 relaxed the slabs at a cutoff of 570 eV with a shifted 2×2 mesh. rev-vdW-DF2, RPBE-D3, HSE06-D3 and ωB97M-V are self-consistent single points on those structures, at 510 eV (570 for ωB97M-V). D3 is the dftd3 library's, with zero damping for RPBE and Becke–Johnson damping for HSE06. The free adsorbate is in a box, at Γ. The DFT code's cutoffs are the middle of a smooth edge, and its single points have its search for lower electronic states. The slab's runs have no spin, and that with the adsorbate was tested for a magnetic state.", "slab": "The sheet has the bulk crystal's lattice, and one atom is held so that it can't drift. Its cell has 32 S and 16 Mo, and one adsorbate on one side, which is 0.72 per nm².", "search": "The learned potential PET-MAD with D3 proposed poses from 80 starts and 24 further moves. DFT took a few steps in 10 trials, and went on to relax 4. The search was for the whole molecule, and didn't look for its reactions, whose products may lie much lower. Starts were put in contact, so a barrier may lie between the gas and a structure here.", "known_errors": "Against 9 measured energies of hydrocarbons, N₂ and CO on graphite or graphene, r²SCAN+rVV10 passed our check. It missed them by 0.01 eV on average (3% of their mean), and changes between like cases by 0.02 eV (7%). The other methods' errors in the energies were 6% in rev-vdW-DF2 and 6% in RPBE-D3. None of those adsorbates had F or Xe, so this case counts as unchecked. In 76 adsorptions of molecules on silicon and, less often, its oxide and nitride, mostly weak ones, the mean differences from our values corrected to CCSD(T) were 8% (0.05 eV) for r²SCAN+rVV10, 10% for rev-vdW-DF2, 12% for ωB97M-V, 15% for RPBE-D3 and 17% for HSE06-D3. In 70 random cases, two searches that were at least as thorough as this one differed by over 0.05 eV in five (by up to 1.2 eV, or about 50%), and in a sixth only one of them found a minimum with the molecule whole. So a lower structure is missed in a few per cent or more. In 25 cases, 1.3 to 2 times the area moved the energy by 0.02 eV on average (1%), and 0.19 at most. In 27 cases on nine crystalline faces, a slab half as thick again moved it by 0.01 eV on average (1%) and 0.08 at most, but on rutile TiO₂(110) the thickness moved it by up to 0.3 eV (12%).", "adsorption_energy_eV": {"r²SCAN+rVV10": -0.27, "rev-vdW-DF2": -0.23, "RPBE-D3": -0.25, "HSE06-D3": -0.36, "ωB97M-V": -0.3}, "agreement": "The 5 functionals agree on the sign. They span 0.13 eV, or 48% of r²SCAN+rVV10's value.", "in_r²SCAN+rVV10": {"geometry": {"about": "A bond here is a distance within 0.4 Å of the sum of two covalent radii, or 0.3 Å with H.", "binding": "No atom of it is within bonding distance of the surface, and it has no ordinary hydrogen bond.", "pair_that_comes_nearest_to_a_bond_ang": {"adsorbate Xe to surface S": 3.77}, "height_of_its_lowest_F_over_the_outermost_S_ang": 2.76, "its_most_changed_bonds_free_and_adsorbed_ang": {"Xe–F": [[1.993, 2.001], [1.993, 1.993]]}, "largest_move_in_the_slab_but_for_H_ang": {"S": 0.01}, "shortest_distance_to_its_periodic_images_ang": 9.61}, "parts_of_the_energy_eV": {"straining_the_slab": 0.0, "straining_the_adsorbate": 0.0, "joining_the_two_in_those_shapes": -0.27}, "rVV10's_term_within_the_whole_eV": -0.19, "bader_charges_e": {"net_on_the_adsorbate's_atoms": -0.02}, "dipole_of_the_free_adsorbate_debye": 0.0, "shift_of_the_vacuum_level_on_adsorption_eV": -0.01, "vibrations": {"about": "Harmonic and unscaled. The slab is fixed. Modes against the surface are rough, and those under 100 cm⁻¹ aren't listed.", "free_per_cm": [549, 508, 209, 208], "adsorbed_per_cm": [537, 500, 211, 207], "change_of_zero_point_energy_on_adsorption_eV": 0.01}, "structure": {"about": "In Å, from the slab's nearest atom, with z along the outward normal.", "cell_ang": [[12.693, 0.0, 0.0], [-6.346, 10.992, 0.0], [0.0, 0.0, 24.0]], "adsorbate": ["Xe 3.15 -1.83 3.29", "F 4.82 -2.79 3.81", "F 1.48 -0.86 2.76"], "nearest_atoms_of_the_slab": ["S 0.00 0.00 0.00", "S 1.59 -2.75 0.00", "S 3.18 0.00 0.00", "S 4.77 -2.75 0.00", "S -1.58 -2.75 0.00", "S 1.59 2.75 0.00", "Mo 0.00 -1.83 -1.56", "Mo 1.59 0.91 -1.56", "Mo 3.18 -1.83 -1.55", "S 6.35 -5.50 0.00"]}}, "orbital_levels_from_the_vacuum_eV": {"about": "A thin slab's edges differ from a thick crystal's, and may be those of either face. An empty level within 1.2 eV of the vacuum is left out.", "r²SCAN+rVV10": {"clean_slab_over_the_whole_zone": {"highest_filled": -6.16, "lowest_empty": -4.4}, "free_adsorbate": {"highest_filled": -8.55, "lowest_empty": -3.85}, "clean_slab_on_the_mesh": {"highest_filled": -6.19, "lowest_empty": -4.34}, "with_the_adsorbate_on_the_mesh": {"highest_filled": -6.17, "lowest_empty": -4.33, "shares_of_those_on_the_adsorbate": [0.0, 0.0]}}, "HSE06": {"clean_slab_over_the_whole_zone": {"highest_filled": -6.38, "lowest_empty": -4.23}, "free_adsorbate": {"highest_filled": -9.5, "lowest_empty": -3.48}, "clean_slab_on_the_mesh": {"highest_filled": -6.44, "lowest_empty": -4.16}, "with_the_adsorbate_on_the_mesh": {"highest_filled": -6.44, "lowest_empty": -4.16, "shares_of_those_on_the_adsorbate": [0.0, 0.0]}}}, "runs_below": "They are those on the slab with its adsorbate, and any that ran out of memory. The references' had like inputs, and are left out with their warnings. The first steps were stopped after six on purpose, which the DFT code can call a failure.", "run_times": ["search for poses with the learned potential PET-MAD-S 1.6.0 and D3 (51 atoms): 283 s on 16 vCPUs (AMD EPYC).", "r²SCAN+rVV10 first steps from several poses in the DFT code, 3 runs (51 atoms): 274 to 485 s each on 8 vCPUs (AMD EPYC).", "r²SCAN+rVV10 relaxation, 2 runs (51 atoms): 57 to 170 s each on 8 vCPUs (AMD EPYC).", "r²SCAN+rVV10 forces at displaced structures, for vibrations, in the DFT code (51 atoms): 744 s on 8 vCPUs (AMD EPYC).", "r²SCAN+rVV10 single point, 2 runs (51 atoms): 710 to 1,002 s each on 8 vCPUs (AMD EPYC).", "rev-vdW-DF2 and RPBE single points (51 atoms): 57 s on 8 vCPUs (AMD EPYC).", "HSE06 single point (51 atoms): 18 s on one H200.", "ωB97M-V single point (51 atoms): 44 s on one H200."]}